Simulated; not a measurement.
{"formula": "In2GaVO6", "space_group": "R3", "property": "relaxed structure and formation energy", "method": {"name": "r²SCAN+U (U = 1 eV on V)", "program": "dft", "known_error": "On oxides and halides with a U in our tests, it missed measured formation enthalpies by 0.03 eV per atom and volumes by 1% on average. Its competing phases and elements may have used any of our builds. Put on one zero, their energies agreed within 0.13 meV per atom in nine of ten, but about one magnetic run in fifty ended in another state."}, "notes": ["A learned potential took the relaxation's first steps, and DFT finished it. No distortion of lower symmetry was looked for, except any that an order of spins or orbitals brings, so the crystal may be unstable against one.", "The hull is built from a list of measured and predicted phases of these elements, in the same method. Most of those were relaxed by a learned potential and then loosely by DFT, which in a few left the potential's cell as it was.", "The energies of the metals with a U, and of O₂, F₂ and Cl₂, each have a shift that is fitted to measured formation enthalpies.", "A label such as In1 counts that element's sites, in the structure's order.", "Our list of phases has no other structure of this formula, so none was compared.", "Its gap is called direct or indirect in the zone of the magnetic cell, which is twice as large as the crystal's primitive cell and folds its bands.", "In our tests on oxides, the gap in r²SCAN with a U missed measured ones by 0.5 eV on average, and was about as often too wide as too narrow.", "r²SCAN+U can choose the wrong magnetic order, or give one to a crystal that really has none."], "caution": "Some of these results are doubtful; see the notes after them.", "structure": {"cell": {"a": 5.274, "c": 13.899}, "sites": [["In", "3a", 0, 0, 0], ["In", "3a", 0, 0, 0.4988], ["Ga", "3a", 0, 0, 0.2159], ["V", "3a", 0, 0, 0.7142], ["O", "9b", 0.0523, 0.7046, 0.2823], ["O", "9b", 0.0551, 0.3538, 0.7838]], "relaxed_in": "r²SCAN+U (U = 1 eV on V)", "before_relaxation": {"source": "a calculated one from the Alexandria database", "space_group": "R3", "cell": {"a": 5.347, "c": 14.138}, "sites": [["In", "3a", 0, 0, 0], ["In", "3a", 0, 0, 0.4981], ["Ga", "3a", 0, 0, 0.2153], ["V", "3a", 0, 0, 0.7128], ["O", "9b", 0.0516, 0.7032, 0.2814], ["O", "9b", 0.0544, 0.3545, 0.7831]]}}, "values": {"formation_energy_eV_per_atom": -2.097, "energy_above_hull_meV_per_atom": 51, "band_gap_eV": 1.16, "gap_is_direct": false, "least_direct_gap_eV": 1.3, "density_g_per_cm3": 6.64, "volume_Å3_per_atom": 11.16, "magnetic_order": "antiferromagnetic", "kind_of_order_is_decided_in_this_method": true, "net_moment_μB_per_formula_unit": 0.0, "dimensions_of_bonding": 3, "is_polar": true, "nearest_neighbours_Å": {"Ga–O": 1.95, "V–O": 1.99, "In–O": 2.11}, "neighbours": {"In1": "6 O (3 at 2.12 and 3 at 2.26 Å) [InO₆ octahedron, angles 74 to 109°]", "In2": "6 O (3 at 2.11 and 3 at 2.27 Å) [InO₆ octahedron, angles 75 to 110°]", "Ga": "6 O (3 at 1.95 and 3 at 2.08 Å) [GaO₆ octahedron, angles 81 to 99°]", "V": "6 O (3 at 1.99 and 3 at 2.10 Å) [VO₆ octahedron, angles 82 to 98°]", "O1": "1 Ga at 1.95 Å, 1 V at 2.10 Å and 2 In at 2.12 and 2.27 Å", "O2": "1 V at 1.99 Å, 1 Ga at 2.08 Å and 2 In at 2.11 and 2.26 Å"}, "shortest_distances_of_other_pairs_Å": {"In–V": 2.99, "In–Ga": 3.0, "Ga–V": 3.81, "In–In": 3.82}, "lowest_mixture_of_other_formulas": [{"formula": "In2O3", "space_group": "Ia-3", "share_of_atoms": 0.5, "formation_energy_eV_per_atom": -1.94, "structure_is_from": "the Materials Project"}, {"formula": "GaVO3", "space_group": "C2/c", "share_of_atoms": 0.5, "formation_energy_eV_per_atom": -2.356, "structure_is_from": "our own calculations"}], "energy_above_that_mixture_meV_per_atom": 51}, "notes_on_the_results": {"notes": ["Through its 6 O, In1 shares a face with 1 Ga, edges with 3 V, and corners with 6 In (In–O–In 122°) and 3 Ga. Through its 6 O, In2 shares a face with 1 V, edges with 3 Ga, and corners with 6 In (In–O–In 122°) and 3 V. Through its 6 O, Ga shares a face with 1 In, edges with 3 In, and corners with 3 In and 6 V. Through its 6 O, V shares a face with 1 In, edges with 3 In, and corners with 3 In and 6 Ga.", "The formation energy is relative to tetragonal In, α-Ga, V's fitted energy and O₂'s fitted energy.", "Occupations of the d shells' natural orbitals, out of 1 for each spin, with U = 1 eV on V: V, majority 0.99 × 2, 0.24 × 2, 0.12 and minority 0.21 × 2, 0.09, 0.07 × 2.", "The electrons with a U may settle in several states, and this is the lowest that a search found in this cell."]}, "run_times": {"relaxation_and_ground_state": ["The learned potential PET-OMat, first guess at the structure, which DFT may not use (10 atoms): 9 s on 4 vCPUs (AMD EPYC).", "r²SCAN+U single point, 10 runs: from 7 s (10 atoms, 98 k-points, light settings) to 27 s (10 atoms, 7×7×7 k-mesh, spin-polarised) on 4 vCPUs (AMD EPYC), summing to 2.5 min.", "r²SCAN+U single point, 4 runs (spin-polarised): from 11 s (20 atoms, 54 k-points, light settings) to 64 s (20 atoms, 256 k-points) on 16 vCPUs (AMD EPYC), summing to 99 s.", "r²SCAN+U search for the lowest filling of the orbitals, 2 runs (spin-polarised, light settings): 21 s (10 atoms, 25 k-points) and 26 s (20 atoms, 12 k-points) on 4 vCPUs (AMD EPYC).", "r²SCAN+U relaxation (10 atoms, 98 k-points, spin-polarised, 6 steps): 11 s on 16 vCPUs (AMD EPYC).", "r²SCAN+U single point with band energies, 2 runs (20 atoms, 256 k-points, spin-polarised): 53 s (bands at 14 k-points) and 74 s (bands at 132 k-points) on 16 vCPUs (AMD EPYC).", "Together these used 77 vCPU-minutes."]}}